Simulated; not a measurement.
{"formula": "Ca2Au2In", "space_group": "Immm", "property": "Bader charges", "method": {"name": "r²SCAN, with Bader's analysis of the density", "program": "our DFT code", "known_error": "In our tests on over 100 crystals, our DFT code's and VASP's mean charges of an element differed by 0.01 e in the median, and by about 0.3 e at most, in perchlorates, where our DFT code's match a calculation with all the electrons."}, "notes": ["A Bader charge is not an oxidation state: in a salt it's usually smaller, and in an alloy it also counts how the atoms share the space.", "Our own script averages the atoms' charges, and gives any maximum of the density on a bond between two like atoms of a non-metal or metalloid to those atoms.", "Electrons between the atoms, as in an electride, count as an atom's unless the density has a maximum there.", "The values leave out spin–orbit coupling."], "values": {"mean_charges_e": {"Ca": 1.41, "Au": -1.27, "In": -0.29}, "mean_basin_volumes_Å3": {"Ca": 14.7, "Au": 31.9, "In": 30.0}}, "structure": {"cell": {"a": 4.428, "b": 6.338, "c": 8.778}, "sites": [["Ca", "4i", 0, 0, 0.2963], ["Au", "4g", 0, 0.2818, 0], ["In", "2b", 0, 0.5, 0.5]], "relaxed_in": "r²SCAN", "starting_structure": "a calculated one from the Alexandria database"}, "ground_state": {"method": "r²SCAN", "program": "our DFT code", "energy_above_hull_meV_per_atom": 39, "magnetic_order": "none"}, "notes_on_the_results": {"notes": ["The remaining notes are on the crystal's structure and ground state.", "Another structure of this formula, one from Alexandria in space group P4/mbm, lies 7 meV per atom below the crystal."]}, "run_times": {"this_property": ["Our DFT code, r²SCAN single point with Bader charges (5 atoms, 768 k-points): 19 s on 4 vCPUs (AMD EPYC)."]}}